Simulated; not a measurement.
{"formula": "Ag2HgSnSe3S", "space_group": "Cm", "property": "point defect", "of": {"defect": "Se vacancy", "site": ["Se", "2a", 0.6487, 0, 0.2159]}, "method": {"name": "r²SCAN+rVV10 supercell at one k-point, searched from several starting structures in PBEsol, corrected for its size, and set against HSE06's band edges", "program": "VASP 6.6.1, with our DFT code for the band edges and the permittivity, and pydefect 0.10.1 for the correction", "known_error": "Seven anion vacancies' levels were 0.6 eV from measured ones on average; formation energies were 0.5 eV off for Schottky and Frenkel pairs, nearly all in halides, and a like calculation of neutral oxygen vacancies was 0.8 eV off."}, "notes": ["The remaining notes are on the crystal's structure and ground state.", "The ground state's two gaps alone don't show whether spin–orbit coupling has inverted the bands.", "r²SCAN+rVV10 puts Cu's and Ag's filled d levels too high, so such a compound's gap is typically 0.6 to 1.1 eV too narrow, and can close."], "caution": "Some of these results are doubtful; see the notes after them.", "structure": {"cell": {"a": 8.322, "b": 8.426, "c": 7.347, "beta": 124.2}, "sites": [["Ag", "4b", 0, 0.2289, 0], ["Hg", "2a", 0.5324, 0, 0.4838], ["Sn", "2a", 1.0208, 0, 0.4839], ["Se", "2a", 0.6487, 0, 0.2159], ["Se", "4b", 0.1242, 0.2418, 0.7356], ["S", "2a", 0.146, 0, 0.2554]], "relaxed_in": "r²SCAN+rVV10", "starting_structure": "a calculated one from the Open Quantum Materials Database"}, "values": {"host_band_gap_eV": 0.6, "stable_charges": [2, 0], "further_charges_may_be_stable": true, "transition_levels": [{"charges": "+2/0", "above_valence_band_eV": 0.2, "below_conduction_band_eV": 0.4}], "formation_energy_with_fermi_level_at_valence_band_top_eV": {"+2": 0.99, "0": 1.39}, "formation_energy_with_fermi_level_in_mid_gap_eV": 1.39, "growth_for_these_energies": {"favours_the_defect": "most", "chemical_potentials_from_elements_at_0_K_eV": {"Se": -0.19}, "in_equilibrium_with": ["the phases into which the crystal would decompose, in its place", "solid SnSe₂ from the Materials Project", "solid Ag₈SnSe₆ from the Materials Project", "solid AgSnSe₂ from the Materials Project"]}, "opposite_growth": {"chemical_potentials_from_elements_at_0_K_eV": {"Se": -0.05}, "in_equilibrium_with": ["the phases into which the crystal would decompose, in its place", "solid SnSe₂ from the Materials Project", "solid Ag₈SnSe₆ from the Materials Project", "solid AgSe₂ (structure by analogy)"], "adds_to_formation_energy_eV": 0.14}}, "ground_state": {"method": "r²SCAN+rVV10", "program": "our DFT code", "energy_above_hull_meV_per_atom": 24, "magnetic_order": "none"}, "notes_on_the_results": {"notes": ["Charges from +2 to 0 were calculated, in a supercell of 48 atoms whose images lie 11.2 Å apart. There, at one mean-value k-point, away from Γ, VASP relaxed eight defect structures with PBEsol, and then, with r²SCAN+rVV10, the best at each charge that the defect held. A relaxation stops, often at its first step in the second functional, once it is predicted to gain under 4 meV more in the first or 8 meV in the second, and that gain is counted. One that runs out of steps may have up to 50 meV left. The size correction (after Kumagai and Oba) uses a static permittivity taken as 12.3 to 18.3 by axis. In our DFT code's perturbation theory with r²SCAN a polar vibration is too near zero in frequency to fix the permittivity, and that vibration is taken as real and very soft. That functional gives this crystal a direct gap of only 0.14 eV, so the permittivity is a rough one, from a coarse k-mesh that avoids the points of high symmetry. Of two sites it is on the one that is lowest at a charge of +2, by 0.03 eV in PBEsol. Its other charges were started only there, and on another site its levels may differ.", "Aligned by the mean electrostatic potential, HSE06's valence-band top lies 0.36 eV below r²SCAN+rVV10's, and its conduction-band bottom 0.13 eV above r²SCAN+rVV10's, whose gap is 0.11 eV with the supercell's settings. These values leave out spin–orbit coupling, which narrows the ground state's gap by 0.03 eV. Unless it is said below, a deep level stays put while those edges move, so its depth changes by that edge's shift.", "The level (+2/0) takes more than one electron at once, and there the charge +1 lies at most 0.20 eV higher (which is what a free hole adds to the charge of 0), so the size of any negative U isn't known.", "At a charge of +2, one Sn atom nearby moves 1.1 Å away from the site, and then has 1 S at 2.39 Å and 2 Se at 2.51 Å. At a charge of 0, its nearest Sn (at first 2.57 Å away) moves about 0.6 Å inwards, its nearest Hg (at first 2.64 Å away) moves about 0.9 Å outwards, and its 2 nearest Ag (at first 2.66 Å away) move about 0.45 Å outwards.", "These energies put the crystal 24 meV per atom above its competing phases of other formulas, which is within the functional's error, so it is taken as level with them, which narrows the chemical potentials' range or fixes them.", "No run was made at a negative charge, since the search stops where PBEsol shows no level of the defect's own for more electrons, so such a state isn't ruled out. That near the valence-band top, and at so high a charge, (+2/0) may not lie in the gap at all, given the error of the correction for the cell's size.", "The level (+2/0) lies inside r²SCAN's own valence band, and would leave the gap if it moved with that edge to HSE06's. Only the nearest neighbours are listed, so longer bonds may be left out."]}, "run_times": {"this_property": ["Our DFT code, r²SCAN single point, 2 runs (8 atoms): 13 s (45 k-points) and 33 s (180 k-points) on 4 vCPUs (AMD EPYC).", "Our DFT code, r²SCAN single point with band energies (8 atoms, 120 k-points, bands at 172 k-points): 24 s on 16 vCPUs (AMD EPYC).", "Our DFT code, r²SCAN single point with band energies (8 atoms, 120 k-points, bands at 5 k-points): 25 s on 4 vCPUs (AMD EPYC).", "Our DFT code, HSE06 single point with band energies, 2 runs (8 atoms, 75 k-points): 2.0 min (bands at 1 k-point) and 2.6 min (bands at 5 k-points) on 16 vCPUs.", "Our DFT code, HSE06 single point (8 atoms, 75 k-points): 5.1 min on 16 vCPUs (AMD EPYC 7571).", "Our DFT code, r²SCAN single point with band energies (8 atoms, 100 k-points, bands at 4 k-points): 12 s on 4 vCPUs (Intel Xeon 6975P-C).", "Our DFT code, r²SCAN DFPT permittivity and Born charges with their ground state (8 atoms, 45 k-points): 13 min on 4 vCPUs (Intel Xeon 6975P-C).", "Our DFT code, r²SCAN DFPT Γ-point phonons with their ground state (8 atoms, 45 k-points): 60 min on 4 vCPUs (Intel Xeon).", "pydefect, finite-size charge corrections, 7 runs: 2 to 3 s each on 4 vCPUs (Intel Xeon), summing to 15 s.", "Its runs, timed or not, include those on the perfect crystal, and any on an element, but not those behind its hull of competing phases."]}}